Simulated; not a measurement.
{"material": "amorphous Ga₀.₆Y₀.₄O₁.₅ on SiGe", "family": "amorphous insulators on silicon, germanium and other cubic channels", "design": {"channel": "SiGe", "host": "Ga", "guest": "Y", "share": 0.4, "nitrogen": 0}, "what": "one periodic stack of amorphous Ga₀.₆Y₀.₄O₁.₅ and SiGe(001), with two interfaces", "formula": "Ga31Y21Ge44O94Si44", "method": "A stack is periodic, with two abrupt interfaces on SiGe(001), and has no native oxide, interlayer, hydrogen or fixed charge. The insulator has just enough extra anions to take the electrons of the faces' cut bonds. The channel is an unstrained, ordered cell of eight atoms, and not a random alloy. The insulator was melted and quenched between the faces by the learned potential PET-MAD, with every mass set to 25 u, under restraints that keep the channel whole, its back bonds free of anions, the anions apart and the film unpolarised. Then r²SCAN relaxed it for up to about eight steps at one k-point, with the channel's inner planes held, and lined up the two sides by the potentials at their atoms. The insulator's edges are medians over 6 cells of the glass alone, which PET-MAD quenched and r²SCAN relaxed. They are from PBE0 with 1/ε∞ of exact exchange, in one snapshot of PET-MAD's zero-point and 300 K vibrations. The channel's edges are HSE06's at r²SCAN's lattice, with the valence edge raised as spin–orbit coupling raises r²SCAN's. The code is our DFT code, but for the channel's lattice and spin–orbit shift and the glass's ε∞, which are VASP's.", "check_against_measurements": {"summary": "This method failed its check, against internal photoemission from one group on 12 channels and photoemission from seven groups on silicon. Between channels, a change in the insulator's conduction edge over the channel's valence edge was 0.68 eV off (root mean square), where 0.5 was allowed and predicting no change gives 0.70. A change of insulator was 0.69 eV off for electrons, against 0.64, and 0.87 for holes, against 0.92. Without silica, both were about twice as far off as predicting no change. Against internal photoemission, the conduction edges of insulators other than silica lay 0.5 eV too low on silicon, on average, and 0.5 eV too high on germanium. Barriers for holes were 0.7 eV too high on average, and Al₂O₃'s and HfO₂'s on silicon 0.9 to 2.3 eV too high. Nine of the alloy channels weren't compared, SiGe among them. The channel's gap, which the barrier for electrons subtracts, is unchecked, as are the density, the permittivity and the bonds.", "properties": {}}, "caveats": ["The potential feels no long-range field, and it sets where the ions near the interface end up, and so the interface's dipole. Melting eight pairs again in r²SCAN moved their mean barriers by up to 0.7 eV, and the standard errors leave that out.", "A stack has a gap if r²SCAN gives it over 0.3 eV at its one k-point. The others are averaged in, and the mean is unsound if they are the majority.", "By our own rule, a cell is partly crystallised if its cations' strongest Bragg peak is over half a perfect crystal's. Glassy ones have 0.15 to 0.4 of it, and some lie between.", "The hybrid's gaps of these glasses can miss those of real films by about 2 eV either way. Silica's is 9.9 eV against a measured 8.9 (Afanas'ev and Stesmans, 2000)."], "this_stack": {"electron_barrier_ev": 0.94, "hole_barrier_ev": 3.489, "r2scan_gap_at_one_k_point_ev": 0.631}, "mean_of_all_stacks": {"electron_barrier_ev": 0.778, "hole_barrier_ev": 3.65, "percent_with_a_gap": 100.0}, "partly_crystallised": false, "strongest_bragg_peak_of_the_cations": 0.201, "mean_atom_of_the_channel_faces": {"bonds_to_insulator_anions": 2.062, "bonds_to_insulator_cations": 0.0, "bonds_along_the_face": 0.0, "share_with_under_four_bonds": 0.0}, "largest_force_left_ev_angstrom": 0.13, "quench_ps": 13.8, "structure_from_learned_potential": {"lattice_angstrom": [[11.106, 0.0, 0.0], [0.0, 11.106, 0.0], [0.0, 0.0, 32.431]], "sites_fractional": [["Si", 0.0316, 0.0172, 0.4319], ["Ge", 0.2392, 0.2295, 0.4272], ["Si", 0.0351, 0.4887, 0.4556], ["Ge", 0.2229, 0.7185, 0.4324], ["Si", 0.5221, 0.0147, 0.4228], ["Ge", 0.732, 0.2364, 0.4286], ["Si", 0.5396, 0.5198, 0.4317], ["Ge", 0.7503, 0.7363, 0.4367], ["Si", 0.1143, 0.3833, 0.3924], ["Ge", 0.3816, 0.1234, 0.382], ["Si", 0.1211, 0.872, 0.3875], ["Ge", 0.3818, 0.6152, 0.3904], ["Si", 0.6276, 0.3816, 0.3844], ["Ge", 0.8874, 0.1209, 0.3889], ["Si", 0.6335, 0.8704, 0.3872], ["Ge", 0.898, 0.615, 0.393], ["Si", 0.003, 0.255, 0.3453], ["Ge", 0.2469, 0.9963, 0.3428], ["Si", 0.9999, 0.7478, 0.3445], ["Ge", 0.2456, 0.4984, 0.3457], ["Si", 0.5048, 0.2545, 0.3421], ["Ge", 0.7513, 0.0009, 0.344], ["Si", 0.5021, 0.749, 0.3452], ["Ge", 0.7577, 0.5094, 0.3444], ["Si", 0.1223, 0.125, 0.2996], ["Ge", 0.3778, 0.375, 0.2996], ["Si", 0.1223, 0.625, 0.2996], ["Ge", 0.3778, 0.875, 0.2996], ["Si", 0.6223, 0.125, 0.2996], ["Ge", 0.8778, 0.375, 0.2996], ["Si", 0.6223, 0.625, 0.2996], ["Ge", 0.8778, 0.875, 0.2996], ["Si", 0.0027, 0.0, 0.2568], ["Ge", 0.2472, 0.25, 0.2568], ["Si", 0.0027, 0.5, 0.2568], ["Ge", 0.2472, 0.75, 0.2568], ["Si", 0.5027, 0.0, 0.2568], ["Ge", 0.7472, 0.25, 0.2568], ["Si", 0.5027, 0.5, 0.2568], ["Ge", 0.7472, 0.75, 0.2568], ["Si", 0.1223, 0.375, 0.214], ["Ge", 0.3778, 0.125, 0.214], ["Si", 0.1223, 0.875, 0.214], ["Ge", 0.3778, 0.625, 0.214], ["Si", 0.6223, 0.375, 0.214], ["Ge", 0.8778, 0.125, 0.214], ["Si", 0.6223, 0.875, 0.214], ["Ge", 0.8778, 0.625, 0.214], ["Si", 0.0027, 0.25, 0.1712], ["Ge", 0.2472, 0.0, 0.1712], ["Si", 0.0027, 0.75, 0.1712], ["Ge", 0.2472, 0.5, 0.1712], ["Si", 0.5027, 0.25, 0.1712], ["Ge", 0.7472, 0.0, 0.1712], ["Si", 0.5027, 0.75, 0.1712], ["Ge", 0.7472, 0.5, 0.1712], ["Si", 0.1223, 0.125, 0.1284], ["Ge", 0.3778, 0.375, 0.1284], ["Si", 0.1223, 0.625, 0.1284], ["Ge", 0.3778, 0.875, 0.1284], ["Si", 0.6223, 0.125, 0.1284], ["Ge", 0.8778, 0.375, 0.1284], ["Si", 0.6223, 0.625, 0.1284], ["Ge", 0.8778, 0.875, 0.1284], ["Si", 0.0018, 0.0042, 0.0859], ["Ge", 0.2517, 0.2465, 0.0876], ["Si", 0.0022, 0.5045, 0.0856], ["Ge", 0.2476, 0.7504, 0.0832], ["Si", 0.5057, 0.0003, 0.0834], ["Ge", 0.747, 0.2507, 0.0828], ["Si", 0.5041, 0.4998, 0.0861], ["Ge", 0.7458, 0.7534, 0.0861], ["Si", 0.1336, 0.38, 0.0481], ["Ge", 0.3816, 0.1309, 0.0424], ["Si", 0.122, 0.8859, 0.0423], ["Ge", 0.3851, 0.6227, 0.0423], ["Si", 0.6215, 0.3826, 0.0406], ["Ge", 0.8895, 0.1338, 0.0406], ["Si", 0.6319, 0.8792, 0.04], ["Ge", 0.8817, 0.6378, 0.0438], ["Si", 0.0291, 0.2597, 0.0032], ["Ge", 0.2251, 0.0376, 0.999], ["Si", 0.9914, 0.7734, 0.0008], ["Ge", 0.2707, 0.4757, 0.9995], ["Si", 0.487, 0.2689, 0.9995], ["Ge", 0.7906, 0.9836, 0.996], ["Si", 0.5199, 0.7366, 0.0018], ["Ge", 0.7337, 0.537, 0.9998], ["O", 0.1282, 0.2976, 0.8765], ["O", 0.7169, 0.6199, 0.6658], ["O", 0.0765, 0.9591, 0.6528], ["O", 0.4379, 0.7962, 0.9679], ["O", 0.6825, 0.5027, 0.5371], ["O", 0.7867, 0.5309, 0.9473], ["O", 0.5674, 0.1898, 0.9691], ["O", 0.1277, 0.1641, 0.9849], ["O", 0.1323, 0.9548, 0.7654], ["O", 0.8071, 0.0326, 0.6452], ["O", 0.8686, 0.3171, 0.8983], ["Ga", 0.8078, 0.4879, 0.6713], ["Y", 0.6583, 0.1581, 0.6634], ["O", 0.9092, 0.738, 0.575], ["O", 0.3031, 0.7008, 0.8106], ["Y", 0.516, 0.2328, 0.4962], ["O", 0.1374, 0.1762, 0.8037], ["Ga", 0.1473, 0.1201, 0.5591], ["O", 0.9341, 0.9158, 0.8223], ["Y", 0.7257, 0.6977, 0.5469], ["O", 0.9719, 0.3569, 0.9726], ["O", 0.5095, 0.0219, 0.8301], ["O", 0.9047, 0.4826, 0.4793], ["Y", 0.3742, 0.8638, 0.9105], ["Y", 0.0848, 0.8365, 0.7044], ["Ga", 0.9171, 0.4444, 0.9289], ["O", 0.2602, 0.9953, 0.9478], ["Ga", 0.1007, 0.6706, 0.9157], ["Y", 0.0099, 0.8844, 0.5304], ["Y", 0.6467, 0.6295, 0.9016], ["O", 0.3458, 0.1847, 0.8941], ["O", 0.3146, 0.528, 0.5223], ["Ga", 0.227, 0.0959, 0.762], ["Ga", 0.05, 0.3969, 0.5402], ["O", 0.9357, 0.4994, 0.6326], ["O", 0.6516, 0.8559, 0.8042], ["O", 0.3232, 0.2592, 0.4743], ["O", 0.7706, 0.3339, 0.6505], ["O", 0.8105, 0.4769, 0.7316], ["O", 0.4466, 0.3537, 0.5443], ["Y", 0.9544, 0.0836, 0.7846], ["Ga", 0.0101, 0.6333, 0.6025], ["O", 0.0021, 0.0393, 0.5727], ["O", 0.6745, 0.4502, 0.8715], ["O", 0.48, 0.1398, 0.6358], ["O", 0.0361, 0.7995, 0.888], ["O", 0.382, 0.1422, 0.749], ["Y", 0.8952, 0.9232, 0.892], ["O", 0.8983, 0.868, 0.9775], ["Y", 0.2768, 0.5758, 0.67], ["O", 0.8922, 0.8255, 0.7193], ["Ga", 0.4969, 0.5122, 0.5292], ["O", 0.542, 0.7694, 0.6733], ["Ga", 0.4957, 0.7529, 0.5998], ["Ga", 0.6283, 0.1028, 0.9265], ["O", 0.3125, 0.9424, 0.6744], ["O", 0.4581, 0.2952, 0.8226], ["O", 0.0899, 0.547, 0.5602], ["Ga", 0.2111, 0.0785, 0.8982], ["O", 0.6098, 0.2456, 0.7259], ["O", 0.7552, 0.0783, 0.7702], ["Ga", 0.6038, 0.8926, 0.8587], ["O", 0.2583, 0.0807, 0.6008], ["Y", 0.4988, 0.7304, 0.7896], ["Ga", 0.9649, 0.0618, 0.6288], ["Y", 0.7348, 0.8454, 0.662], ["O", 0.1074, 0.6211, 0.4647], ["O", 0.1854, 0.0046, 0.5218], ["Y", 0.2921, 0.3794, 0.905], ["Ga", 0.1971, 0.6419, 0.5216], ["Ga", 0.9593, 0.5656, 0.8353], ["O", 0.617, 0.643, 0.9786], ["O", 0.2562, 0.9561, 0.8639], ["O", 0.9105, 0.2484, 0.7456], ["O", 0.7281, 0.3522, 0.8], ["O", 0.7325, 0.8056, 0.8869], ["Ga", 0.2885, 0.3632, 0.5184], ["Ga", 0.9489, 0.4054, 0.7512], ["Y", 0.2278, 0.8511, 0.6149], ["Ga", 0.9874, 0.2134, 0.8789], ["O", 0.9719, 0.9502, 0.47], ["O", 0.1715, 0.2856, 0.554], ["Ga", 0.1637, 0.3366, 0.8198], ["Y", 0.2837, 0.1401, 0.664], ["O", 0.5175, 0.6674, 0.55], ["Y", 0.1837, 0.5764, 0.774], ["Ga", 0.4715, 0.16, 0.856], ["O", 0.6262, 0.2016, 0.8803], ["Ga", 0.1735, 0.3289, 0.7182], ["O", 0.0743, 0.4599, 0.7196], ["O", 0.3846, 0.3589, 0.9784], ["O", 0.4501, 0.9605, 0.4607], ["O", 0.4541, 0.5315, 0.7097], ["Ga", 0.7917, 0.4068, 0.5121], ["Y", 0.4419, 0.3492, 0.7466], ["Ga", 0.7527, 0.2968, 0.8561], ["Y", 0.8258, 0.786, 0.7815], ["O", 0.5445, 0.972, 0.9079], ["Y", 0.1344, 0.8466, 0.8275], ["O", 0.1672, 0.777, 0.5543], ["O", 0.2083, 0.4943, 0.9503], ["O", 0.8743, 0.1727, 0.8399], ["O", 0.6088, 0.1269, 0.4411], ["Ga", 0.5828, 0.6275, 0.6991], ["O", 0.7731, 0.0383, 0.9439], ["O", 0.064, 0.6879, 0.9701], ["O", 0.1116, 0.6972, 0.6435], ["O", 0.7223, 0.2809, 0.4837], ["O", 0.2756, 0.7579, 0.4822], ["O", 0.0435, 0.0733, 0.9014], ["O", 0.537, 0.5147, 0.794], ["O", 0.4997, 0.7472, 0.8649], ["O", 0.6591, 0.6662, 0.7503], ["Y", 0.5614, 0.0313, 0.7644], ["Ga", 0.9069, 0.3361, 0.6153], ["Y", 0.3528, 0.9154, 0.5143], ["O", 0.1141, 0.4004, 0.4876], ["O", 0.446, 0.873, 0.7506], ["O", 0.6295, 0.6269, 0.4461], ["O", 0.0168, 0.4316, 0.8046], ["O", 0.8065, 0.6043, 0.8166], ["O", 0.2567, 0.6989, 0.8992], ["O", 0.0372, 0.6809, 0.8034], ["O", 0.8982, 0.3514, 0.5566], ["O", 0.9957, 0.5502, 0.8921], ["Ga", 0.3357, 0.6161, 0.8587], ["O", 0.6554, 0.8033, 0.6013], ["Ga", 0.5328, 0.4295, 0.843], ["O", 0.4095, 0.8952, 0.5839], ["O", 0.4668, 0.0882, 0.5363], ["Ga", 0.4559, 0.8943, 0.6946], ["O", 0.2137, 0.6844, 0.7211], ["O", 0.3023, 0.3512, 0.6838], ["Ga", 0.7477, 0.2394, 0.7577], ["O", 0.2405, 0.4787, 0.8445], ["O", 0.0122, 0.2221, 0.6317], ["O", 0.4475, 0.5129, 0.8853], ["O", 0.1296, 0.1201, 0.4445], ["Ga", 0.7075, 0.5196, 0.7788], ["O", 0.5058, 0.4476, 0.4735], ["O", 0.36, 0.691, 0.6263], ["O", 0.1497, 0.167, 0.7158], ["O", 0.6036, 0.9867, 0.6951], ["O", 0.7785, 0.7761, 0.4887], ["Ga", 0.4283, 0.0659, 0.5889], ["O", 0.251, 0.3793, 0.7691]]}, "structure_after_r2scan": {"lattice_angstrom": [[11.106, 0.0, 0.0], [0.0, 11.106, 0.0], [0.0, 0.0, 32.431]], "sites_fractional": [["Si", 0.0324, 0.008, 0.4298], ["Ge", 0.2433, 0.2187, 0.4254], ["Si", 0.0414, 0.4726, 0.452], ["Ge", 0.2225, 0.7114, 0.43], ["Si", 0.5194, 0.0084, 0.4209], ["Ge", 0.7299, 0.2301, 0.426], ["Si", 0.5385, 0.5113, 0.4287], ["Ge", 0.7508, 0.7281, 0.4337], ["Si", 0.121, 0.3717, 0.3915], ["Ge", 0.3822, 0.1168, 0.3797], ["Si", 0.1197, 0.8637, 0.3858], ["Ge", 0.3811, 0.6113, 0.3892], ["Si", 0.6281, 0.3754, 0.3825], ["Ge", 0.8866, 0.1163, 0.3886], ["Si", 0.6337, 0.8641, 0.3872], ["Ge", 0.9008, 0.6086, 0.392], ["Si", 0.0013, 0.2513, 0.3448], ["Ge", 0.2436, 0.9917, 0.3417], ["Si", 0.9955, 0.744, 0.3432], ["Ge", 0.2444, 0.4955, 0.3447], ["Si", 0.503, 0.2517, 0.3409], ["Ge", 0.7487, 0.9982, 0.3437], ["Si", 0.5009, 0.7475, 0.3445], ["Ge", 0.757, 0.5076, 0.3435], ["Si", 0.1223, 0.125, 0.2996], ["Ge", 0.3778, 0.375, 0.2996], ["Si", 0.1223, 0.625, 0.2996], ["Ge", 0.3778, 0.875, 0.2996], ["Si", 0.6223, 0.125, 0.2996], ["Ge", 0.8778, 0.375, 0.2996], ["Si", 0.6223, 0.625, 0.2996], ["Ge", 0.8778, 0.875, 0.2996], ["Si", 0.0027, 0.0, 0.2568], ["Ge", 0.2472, 0.25, 0.2568], ["Si", 0.0027, 0.5, 0.2568], ["Ge", 0.2472, 0.75, 0.2568], ["Si", 0.5027, 0.0, 0.2568], ["Ge", 0.7472, 0.25, 0.2568], ["Si", 0.5027, 0.5, 0.2568], ["Ge", 0.7472, 0.75, 0.2568], ["Si", 0.1223, 0.375, 0.214], ["Ge", 0.3778, 0.125, 0.214], ["Si", 0.1223, 0.875, 0.214], ["Ge", 0.3778, 0.625, 0.214], ["Si", 0.6223, 0.375, 0.214], ["Ge", 0.8778, 0.125, 0.214], ["Si", 0.6223, 0.875, 0.214], ["Ge", 0.8778, 0.625, 0.214], ["Si", 0.0027, 0.25, 0.1712], ["Ge", 0.2472, 0.0, 0.1712], ["Si", 0.0027, 0.75, 0.1712], ["Ge", 0.2472, 0.5, 0.1712], ["Si", 0.5027, 0.25, 0.1712], ["Ge", 0.7472, 0.0, 0.1712], ["Si", 0.5027, 0.75, 0.1712], ["Ge", 0.7472, 0.5, 0.1712], ["Si", 0.1223, 0.125, 0.1284], ["Ge", 0.3778, 0.375, 0.1284], ["Si", 0.1223, 0.625, 0.1284], ["Ge", 0.3778, 0.875, 0.1284], ["Si", 0.6223, 0.125, 0.1284], ["Ge", 0.8778, 0.375, 0.1284], ["Si", 0.6223, 0.625, 0.1284], ["Ge", 0.8778, 0.875, 0.1284], ["Si", 0.9991, 0.0052, 0.0856], ["Ge", 0.2503, 0.2476, 0.0869], ["Si", 0.0018, 0.5035, 0.0858], ["Ge", 0.2445, 0.7523, 0.0834], ["Si", 0.5031, 0.0005, 0.0828], ["Ge", 0.7449, 0.2495, 0.0827], ["Si", 0.5002, 0.5014, 0.085], ["Ge", 0.7434, 0.7527, 0.0851], ["Si", 0.1278, 0.3769, 0.0464], ["Ge", 0.3765, 0.1283, 0.0405], ["Si", 0.1159, 0.8841, 0.0417], ["Ge", 0.3759, 0.624, 0.0401], ["Si", 0.6147, 0.3759, 0.0399], ["Ge", 0.8836, 0.1297, 0.0387], ["Si", 0.6221, 0.8741, 0.0374], ["Ge", 0.8803, 0.6325, 0.0433], ["Si", 0.0275, 0.2516, 0.0015], ["Ge", 0.2192, 0.0319, 0.9977], ["Si", 0.9859, 0.7698, 0.0003], ["Ge", 0.2603, 0.4763, 0.9971], ["Si", 0.4767, 0.2686, 0.997], ["Ge", 0.7827, 0.9756, 0.9953], ["Si", 0.5166, 0.7251, 0.9975], ["Ge", 0.7357, 0.5222, 0.0015], ["O", 0.1157, 0.2664, 0.8764], ["O", 0.7118, 0.5986, 0.6634], ["O", 0.0664, 0.9323, 0.6519], ["O", 0.4605, 0.7451, 0.9522], ["O", 0.6854, 0.4931, 0.5324], ["O", 0.7749, 0.5138, 0.9473], ["O", 0.55, 0.1937, 0.9631], ["O", 0.1265, 0.1591, 0.9807], ["O", 0.1204, 0.9313, 0.7647], ["O", 0.8031, 0.0139, 0.6445], ["O", 0.8502, 0.296, 0.8992], ["Ga", 0.8038, 0.4677, 0.6695], ["Y", 0.6581, 0.1398, 0.6643], ["O", 0.909, 0.7235, 0.572], ["O", 0.2957, 0.6706, 0.8066], ["Y", 0.5169, 0.2143, 0.4955], ["O", 0.1254, 0.1562, 0.8011], ["Ga", 0.1461, 0.1083, 0.5617], ["O", 0.9217, 0.8948, 0.8233], ["Y", 0.7247, 0.687, 0.545], ["O", 0.9758, 0.3445, 0.9682], ["O", 0.4905, 0.0014, 0.8276], ["O", 0.9078, 0.4647, 0.4736], ["Y", 0.3591, 0.8505, 0.9076], ["Y", 0.0759, 0.8143, 0.7046], ["Ga", 0.9003, 0.4265, 0.9277], ["O", 0.2521, 0.982, 0.9465], ["Ga", 0.0934, 0.6431, 0.9168], ["Y", 0.0105, 0.874, 0.5289], ["Y", 0.6145, 0.6201, 0.9067], ["O", 0.3338, 0.1705, 0.8913], ["O", 0.3151, 0.516, 0.5196], ["Ga", 0.2138, 0.0726, 0.7605], ["Ga", 0.0515, 0.3821, 0.5382], ["O", 0.9292, 0.4823, 0.6292], ["O", 0.6408, 0.8366, 0.8035], ["O", 0.3267, 0.2468, 0.4727], ["O", 0.7664, 0.3148, 0.6474], ["O", 0.8002, 0.4546, 0.7297], ["O", 0.4486, 0.3417, 0.5416], ["Y", 0.9419, 0.0618, 0.7857], ["Ga", 0.0064, 0.6166, 0.6], ["O", 0.0015, 0.0229, 0.5728], ["O", 0.6585, 0.4374, 0.8711], ["O", 0.4822, 0.1229, 0.6361], ["O", 0.0138, 0.7669, 0.8878], ["O", 0.3689, 0.1172, 0.744], ["Y", 0.88, 0.8954, 0.8953], ["O", 0.8899, 0.8596, 0.9752], ["Y", 0.2739, 0.5539, 0.6677], ["O", 0.883, 0.8049, 0.7188], ["Ga", 0.4978, 0.4995, 0.5265], ["O", 0.5368, 0.747, 0.6702], ["Ga", 0.493, 0.7362, 0.5995], ["Ga", 0.6138, 0.0915, 0.9254], ["O", 0.3095, 0.9202, 0.6727], ["O", 0.4525, 0.2748, 0.8192], ["O", 0.0858, 0.5349, 0.5565], ["Ga", 0.1954, 0.0671, 0.8969], ["O", 0.5997, 0.2244, 0.7259], ["O", 0.7426, 0.055, 0.7699], ["Ga", 0.5887, 0.8745, 0.8577], ["O", 0.2575, 0.069, 0.603], ["Y", 0.4896, 0.7079, 0.7888], ["Ga", 0.9617, 0.0433, 0.6289], ["Y", 0.7305, 0.828, 0.6614], ["O", 0.1132, 0.606, 0.4608], ["O", 0.1853, 0.9966, 0.5227], ["Y", 0.2759, 0.3606, 0.9054], ["Ga", 0.1981, 0.6303, 0.5194], ["Ga", 0.9487, 0.5453, 0.8347], ["O", 0.6213, 0.6279, 0.9833], ["O", 0.2387, 0.944, 0.8623], ["O", 0.8959, 0.2237, 0.7442], ["O", 0.7179, 0.3354, 0.7992], ["O", 0.712, 0.7862, 0.8875], ["Ga", 0.2892, 0.3507, 0.5167], ["Ga", 0.9358, 0.3801, 0.7506], ["Y", 0.2227, 0.8325, 0.6144], ["Ga", 0.9681, 0.1914, 0.8804], ["O", 0.9751, 0.9416, 0.4685], ["O", 0.1731, 0.2729, 0.5528], ["Ga", 0.1495, 0.3139, 0.8196], ["Y", 0.2919, 0.1211, 0.6673], ["O", 0.5178, 0.6517, 0.5493], ["Y", 0.1696, 0.5531, 0.772], ["Ga", 0.4598, 0.1406, 0.8544], ["O", 0.616, 0.1812, 0.8768], ["Ga", 0.1635, 0.3063, 0.7176], ["O", 0.0599, 0.4335, 0.7181], ["O", 0.3715, 0.3576, 0.9755], ["O", 0.4467, 0.9658, 0.4606], ["O", 0.4498, 0.5097, 0.7066], ["Ga", 0.795, 0.3961, 0.5084], ["Y", 0.4328, 0.3319, 0.7461], ["Ga", 0.7383, 0.2842, 0.8559], ["Y", 0.8157, 0.7665, 0.7815], ["O", 0.5276, 0.9629, 0.9053], ["Y", 0.1171, 0.8226, 0.8304], ["O", 0.1679, 0.7649, 0.5518], ["O", 0.1994, 0.4989, 0.9464], ["O", 0.8641, 0.1639, 0.8374], ["O", 0.607, 0.1218, 0.4373], ["Ga", 0.5787, 0.6068, 0.6973], ["O", 0.7574, 0.0254, 0.9429], ["O", 0.0631, 0.6878, 0.9697], ["O", 0.1089, 0.6758, 0.6405], ["O", 0.7229, 0.2692, 0.4811], ["O", 0.2754, 0.7506, 0.4798], ["O", 0.0262, 0.0487, 0.9001], ["O", 0.5265, 0.4943, 0.7918], ["O", 0.4826, 0.7326, 0.862], ["O", 0.6508, 0.647, 0.7485], ["Y", 0.5493, 0.0093, 0.7633], ["Ga", 0.9024, 0.3194, 0.6123], ["Y", 0.351, 0.9063, 0.5137], ["O", 0.1173, 0.386, 0.4859], ["O", 0.4401, 0.8481, 0.7484], ["O", 0.6287, 0.6195, 0.4408], ["O", 0.0058, 0.4104, 0.8033], ["O", 0.7996, 0.5834, 0.8132], ["O", 0.2349, 0.6931, 0.8908], ["O", 0.027, 0.6594, 0.8019], ["O", 0.8981, 0.3365, 0.5532], ["O", 0.9866, 0.5244, 0.8908], ["Ga", 0.319, 0.5946, 0.8564], ["O", 0.6529, 0.79, 0.5999], ["Ga", 0.5198, 0.4117, 0.8418], ["O", 0.4058, 0.8793, 0.5834], ["O", 0.4661, 0.0753, 0.5375], ["Ga", 0.4519, 0.8702, 0.693], ["O", 0.2026, 0.6579, 0.7185], ["O", 0.2946, 0.3314, 0.6841], ["Ga", 0.735, 0.2168, 0.7593], ["O", 0.2232, 0.4543, 0.8448], ["O", 0.0069, 0.2047, 0.6284], ["O", 0.4296, 0.4937, 0.8831], ["O", 0.1334, 0.1089, 0.4412], ["Ga", 0.6978, 0.4998, 0.7773], ["O", 0.5062, 0.439, 0.4706], ["O", 0.3545, 0.6717, 0.6239], ["O", 0.1402, 0.1445, 0.7134], ["O", 0.5984, 0.9642, 0.6939], ["O", 0.7757, 0.7639, 0.4864], ["Ga", 0.4257, 0.0488, 0.5899], ["O", 0.24, 0.3575, 0.7685]]}, "definitions": "The barrier for holes is the channel's valence edge less the insulator's, and that for electrons is the insulator's conduction edge less the channel's. By our own rule, the glass's valence edge passes over one filled level for every 20 anions, which in oxides usually puts it 0.2 to 0.7 eV under the highest, and with nitrogen can put it further. Its conduction edge passes over up to as many empty levels that are spread over fewer than ten atoms.", "run_times": ["r²SCAN and HSE06 on the channel's crystal in our DFT code (8 atoms): 40 s on 16 vCPUs (AMD EPYC).", "melt, quench and vibrations of the glass with PET-MAD, 6 runs (110 atoms): 1,584 to 2,793 s each on 4 vCPUs (AMD EPYC).", "r²SCAN relaxation of the glass in our DFT code, 6 runs (110 atoms): 148 to 642 s each on 16 vCPUs (AMD EPYC).", "levels of the glass in our DFT code, once with HSE06 and twice with dielectric-dependent PBE0, 6 runs (110 atoms): 291 to 576 s each on 16 vCPUs (AMD EPYC).", "melt and quench of the insulator on the channel with PET-MAD, 10 runs (234 atoms): 599 to 1,434 s each on 16 vCPUs (AMD EPYC, Intel Xeon).", "r²SCAN relaxation of the stack in our DFT code, 10 runs (234 atoms): 164 to 559 s each on 16 vCPUs (AMD EPYC, Intel Xeon)."]}